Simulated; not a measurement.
{"formula": "LaDy3S6", "space_group": "P2_1/m", "property": "phonon spectrum", "method": {"name": "harmonic phonons by finite displacements in r²SCAN", "program": "Our DFT code for the forces and phonopy 4.13 for the interpolation, with our own scripts for the force constants and sums", "known_error": "In our tests of r²SCAN on insulators without moments, the highest optical frequency at Γ, without any longitudinal shift, was typically 1.3% from the measured one (91 crystals) and the entropy at 298 K 1.2% (62), with nine in ten within about 6 and 4%, but one soft polar mode was 30% too low."}, "notes": ["The force constants are from frozen waves at 8 distinct wavevectors, on a superlattice that is at least 8 Å across.", "The LO–TO splitting is from Born charges and ε∞ found by perturbation theory in our DFT code with r²SCAN.", "The optical frequencies at Γ are without the shift of the longitudinal modes.", "On a superlattice under 10 Å across the displacements may be off by 5% or more, since it has few of the long waves on which they rest.", "The sums over the modes are given whether or not the crystal survives to each temperature, and leave out anharmonicity and thermal expansion.", "The sums also lack the part of the 4f electrons that are held in the core.", "An instability between the calculated wavevectors could be missed, as could a weak one to a uniform strain.", "The Debye temperature is that of a Debye spectrum with the same mean frequency, and can lie far from the usual one, which rests on the sound waves.", "The dispersion's lines are in the reciprocal axes of the conventional cell, and run from Γ up to the wave that doubles the primitive cell. A point with * is interpolated, which is least sure for the lowest branches, and can make a real mode imaginary. At ζ = 0 the longitudinal modes have their shift for that direction. On a superlattice under 10 Å across, a low mode with * can be off by half or more, as one was in our test of HfVGe.", "Wavevectors q are in the reciprocal axes of the conventional cell.", "Our tests of these vibrations against measurement had no crystal with a partly filled 4f shell in the core.", "The remaining notes are on the crystal's structure and ground state.", "Dy is calculated as trivalent, with its 4f electrons held in the core, so their moment and levels are left out. Its PAW file is pslibrary's, regenerated with an added f projector that was set by agreement with VASP.", "The gap in r²SCAN is typically 20 to 30% too narrow, by our tests."], "structure": {"cell": {"a": 11.102, "b": 4.013, "c": 11.377, "beta": 108.77}, "sites": [["La", "2e", 0.0509, 0.25, 0.195], ["Dy", "2e", 0.1614, 0.25, 0.5877], ["Dy", "2e", 0.4446, 0.25, 0.333], ["Dy", "2e", 0.6791, 0.25, 0.0016], ["S", "2e", 0.1202, 0.25, 0.963], ["S", "2e", 0.3935, 0.25, 0.5567], ["S", "2e", 0.478, 0.25, 0.1108], ["S", "2e", 0.7308, 0.25, 0.7707], ["S", "2e", 0.8026, 0.25, 0.2514], ["S", "2e", 0.9177, 0.25, 0.5923]], "relaxed_in": "r²SCAN", "starting_structure": "a calculated one from the Alexandria database"}, "values": {"has_imaginary_modes": false, "highest_frequency_cm-1": 347, "optical_frequencies_at_gamma_cm-1": [43, 58, 60, 61, 65, 66, 69, 71, 72, 76, 80, 83, 97, 100, 114, 119, 126, 127, 127, 134, 149, 169, 171, 178, 181, 183, 194, 196, 197, 199, 204, 208, 210, 212, 213, 218, 224, 224, 225, 226, 229, 238, 242, 246, 247, 249, 250, 260, 275, 285, 288, 292, 300, 304, 329, 333, 341], "highest_longitudinal_frequency_at_gamma_cm-1": 347, "frequencies_at_zone_boundary_cm-1": {"q = (1/2, 0, 0)": [28, 34, 35, 40, 56, 58, 58, 60, 67, 70, 72, 72, 77, 78, 79, 91, 96, 98, 124, 125, 134, 135, 140, 146, 166, 166, 183, 184, 190, 191, 193, 193, 205, 209, 209, 210, 214, 218, 223, 224, 224, 225, 227, 231, 243, 245, 249, 250, 251, 263, 267, 286, 288, 292, 295, 298, 314, 333, 335, 340], "q = (0, 0, 1/2)": [34, 35, 36, 39, 47, 57, 66, 69, 70, 71, 74, 74, 74, 80, 81, 83, 88, 95, 115, 124, 137, 139, 141, 145, 168, 170, 181, 183, 189, 193, 199, 201, 205, 205, 208, 210, 216, 217, 220, 221, 223, 227, 232, 235, 240, 243, 245, 249, 260, 261, 270, 278, 289, 292, 292, 294, 319, 329, 342, 345], "q = (1/2, 0, 1/2)": [37, 40, 45, 46, 49, 56, 62, 62, 62, 68, 71, 73, 74, 81, 83, 84, 102, 104, 109, 112, 133, 140, 142, 152, 163, 176, 181, 181, 182, 191, 199, 199, 200, 203, 209, 210, 212, 217, 221, 221, 224, 227, 229, 238, 242, 246, 249, 250, 256, 264, 270, 281, 286, 288, 298, 300, 321, 327, 338, 342], "q = (1/2, 1/2, 1/2)": [65, 65, 73, 73, 74, 74, 78, 78, 84, 84, 91, 91, 98, 98, 102, 102, 119, 119, 134, 134, 139, 139, 158, 158, 165, 165, 188, 188, 197, 197, 204, 204, 207, 207, 210, 210, 220, 220, 226, 226, 234, 234, 240, 240, 247, 247, 256, 256, 259, 259, 268, 268, 281, 281, 299, 299, 302, 302, 314, 314], "q = (1/2, 1/2, 0)": [67, 67, 74, 74, 75, 75, 82, 82, 85, 85, 88, 88, 92, 92, 99, 99, 123, 123, 130, 130, 144, 144, 156, 156, 164, 164, 187, 187, 198, 198, 201, 201, 208, 208, 214, 214, 219, 219, 225, 225, 234, 234, 237, 237, 246, 246, 256, 256, 265, 265, 270, 270, 279, 279, 298, 298, 302, 302, 314, 314], "q = (0, 1/2, 1/2)": [67, 67, 71, 71, 74, 74, 77, 77, 86, 86, 91, 91, 93, 93, 100, 100, 123, 123, 131, 131, 143, 143, 157, 157, 163, 163, 188, 188, 197, 197, 202, 202, 208, 208, 212, 212, 221, 221, 227, 227, 234, 234, 240, 240, 246, 246, 251, 251, 260, 260, 269, 269, 281, 281, 299, 299, 304, 304, 313, 313], "q = (0, 1/2, 0)": [68, 68, 74, 74, 75, 75, 79, 79, 85, 85, 88, 88, 94, 94, 100, 100, 118, 118, 134, 134, 149, 149, 152, 152, 163, 163, 188, 188, 198, 198, 200, 200, 210, 210, 215, 215, 218, 218, 226, 226, 232, 232, 238, 238, 247, 247, 252, 252, 260, 260, 273, 273, 281, 281, 297, 297, 304, 304, 313, 313]}, "dispersion_cm-1": {"(ζ, 0, 0)": {"ζ = 0": [0, 0, 0, 43, 59, 60, 61, 65, 66, 69, 71, 72, 76, 80, 83, 97, 100, 114, 120, 125, 127, 127, 134, 149, 169, 172, 181, 183, 188, 194, 196, 197, 199, 208, 210, 212, 213, 218, 219, 224, 225, 226, 229, 238, 242, 243, 246, 249, 250, 260, 274, 283, 288, 289, 296, 300, 313, 333, 334, 341], "ζ = 1/4*": [17, 19, 36, 41, 53, 55, 58, 60, 67, 72, 73, 76, 76, 79, 82, 91, 98, 106, 122, 125, 131, 133, 134, 149, 166, 171, 182, 183, 189, 192, 193, 196, 202, 208, 210, 211, 214, 218, 221, 224, 225, 225, 227, 234, 243, 245, 248, 249, 251, 260, 271, 285, 287, 291, 296, 299, 314, 333, 335, 341], "ζ = 1/2": [28, 34, 35, 40, 56, 58, 58, 60, 67, 70, 72, 72, 77, 78, 79, 91, 96, 98, 124, 125, 134, 135, 140, 146, 166, 166, 183, 184, 190, 191, 193, 193, 205, 209, 209, 210, 214, 218, 223, 224, 224, 225, 227, 231, 243, 245, 249, 250, 251, 263, 267, 286, 288, 292, 295, 298, 314, 333, 335, 340]}, "(0, ζ, 0)": {"ζ = 0": [0, 0, 0, 43, 59, 60, 61, 65, 66, 69, 71, 72, 76, 80, 83, 97, 100, 114, 119, 125, 127, 127, 134, 149, 169, 171, 178, 183, 194, 196, 197, 198, 204, 208, 210, 212, 213, 217, 224, 224, 225, 226, 229, 238, 242, 242, 247, 249, 250, 260, 275, 285, 288, 292, 300, 304, 309, 329, 333, 341], "ζ = 1/4*": [45, 47, 63, 66, 70, 70, 79, 80, 84, 89, 91, 93, 95, 96, 101, 102, 111, 114, 123, 126, 129, 133, 134, 137, 162, 168, 181, 186, 190, 200, 204, 205, 208, 209, 215, 216, 219, 220, 223, 225, 227, 230, 235, 239, 242, 248, 251, 254, 261, 262, 265, 277, 277, 291, 292, 297, 305, 317, 320, 323], "ζ = 1/2": [68, 68, 74, 74, 75, 75, 79, 79, 85, 85, 88, 88, 94, 94, 100, 100, 118, 118, 134, 134, 149, 149, 152, 152, 163, 163, 188, 188, 198, 198, 200, 200, 210, 210, 215, 215, 218, 218, 226, 226, 232, 232, 238, 238, 247, 247, 252, 252, 260, 260, 273, 273, 281, 281, 297, 297, 304, 304, 313, 313]}, "(0, 0, ζ)": {"ζ = 0": [0, 0, 0, 43, 59, 60, 61, 65, 66, 69, 71, 72, 76, 80, 83, 97, 100, 114, 119, 126, 127, 127, 134, 149, 169, 172, 181, 183, 190, 194, 196, 199, 202, 208, 210, 212, 213, 213, 218, 224, 224, 225, 229, 238, 242, 246, 247, 249, 250, 260, 275, 282, 288, 288, 293, 300, 310, 333, 341, 347], "ζ = 1/4*": [19, 20, 38, 42, 52, 52, 59, 65, 66, 71, 71, 75, 79, 81, 82, 92, 97, 104, 114, 123, 130, 135, 142, 147, 168, 171, 182, 183, 189, 194, 196, 202, 202, 207, 208, 211, 214, 216, 219, 223, 224, 226, 230, 237, 242, 243, 246, 249, 256, 261, 272, 281, 288, 289, 293, 296, 314, 331, 341, 346], "ζ = 1/2": [34, 35, 36, 39, 47, 57, 66, 69, 70, 71, 74, 74, 74, 80, 81, 83, 88, 95, 115, 124, 137, 139, 141, 145, 168, 170, 181, 183, 189, 193, 199, 201, 205, 205, 208, 210, 216, 217, 220, 221, 223, 227, 232, 235, 240, 243, 245, 249, 260, 261, 270, 278, 289, 292, 292, 294, 319, 329, 342, 345]}}, "density_of_states": {"bin_width_cm-1": 20, "percent_of_modes": [0, 1, 3, 11, 9, 6, 7, 3, 4, 7, 12, 11, 8, 6, 6, 4, 2, 0]}, "mean_frequency_cm-1": 181, "mean_frequency_by_element_cm-1": {"La": 110, "Dy": 106, "S": 231}, "debye_temperature_of_the_mean_frequency_K": 348, "widest_gap_cm-1": 0, "zero_point_energy_meV_per_atom": 33.7, "vibrational_free_energy_meV_per_atom": {"50 K": 33, "100 K": 29, "200 K": 11, "298 K": -17, "600 K": -148, "1000 K": -380}, "vibrational_entropy_J_per_K_mol_atoms": {"50 K": 3.5, "100 K": 10.8, "200 K": 23.5, "298 K": 32.4, "600 K": 49.2, "1000 K": 61.8}, "isochoric_heat_capacity_J_per_K_mol_atoms": {"50 K": 6.7, "100 K": 14.7, "200 K": 21.3, "298 K": 23.2, "600 K": 24.5, "1000 K": 24.8}, "isochoric_specific_heat_at_298_K_J_per_g_K": 0.283, "mean_on_site_force_constant_N_per_m": {"La": 113, "Dy": 136, "S": 107}, "rms_displacement_along_one_axis_at_298_K_Å": {"La": 0.083, "Dy": 0.085, "S": 0.088}, "rms_displacement_along_one_axis_at_0_K_Å": {"La": 0.036, "Dy": 0.035, "S": 0.051}, "rms_displacement_by_axis_at_298_K_Å": {"La": {"a": 0.085, "b": 0.076, "c": 0.086}, "Dy": {"a": 0.089, "b": 0.083, "c": 0.085}, "S": {"a": 0.088, "b": 0.087, "c": 0.086}}}, "ground_state": {"method": "r²SCAN", "program": "our DFT code", "energy_above_hull_meV_per_atom": 0, "magnetic_order_without_4f_moments": "none"}, "notes_on_the_results": {"notes": ["The zone's boundary is listed only where a wave doubles the cell. The softest mode there has 56% of its kinetic energy on Dy, 22% on La and 22% on S, and moves the atoms mostly along b.", "The spectrum has no gap wider than 6 cm⁻¹."]}, "run_times": {"this_property": ["Our DFT code, r²SCAN single point, 161 runs: from 11 s (20 atoms, 64 k-points) to 97 s (40 atoms, 32 k-points) on 16 vCPUs, summing to 1.7 h.", "Our DFT code, r²SCAN DFPT permittivity and Born charges with their ground state (20 atoms, 48 k-points, 336-point k-mesh for the field's response in a reduced basis): 7.3 min on 16 vCPUs (AMD EPYC).", "phonopy, phonon spectrum and thermal properties from given force constants (20 atoms): 5 s on 4 vCPUs (AMD EPYC).", "phonopy, phonon density of states from given force constants (20 atoms): 3 s on 4 vCPUs (AMD EPYC).", "phonopy, phonon dispersion from given force constants (20 atoms): 2 s on 4 vCPUs (AMD EPYC).", "Together these used 29 vCPU-hours."]}}